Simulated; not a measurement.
{"formula": "Sc4Cu2Ga5", "space_group": "P2/m", "property": "plasma frequency and Fermi velocity", "method": {"name": "r²SCAN", "program": "The DFT code and BoltzTraP2 26.3.1", "known_error": "In our tests on 28 metals, its plasma frequencies missed the measured ones by 13% in the median and were mostly too high, most of all in the magnets Fe and FeSn, at 1.7 and 2.6 times the measured."}, "notes": ["BoltzTraP2 interpolated the bands from 2170 irreducible k-points. The sums over the Fermi surface are at 300 K, without spin–orbit coupling. The plasma frequency is Drude's, unscreened. All electrons are taken to have one mean free path λ, which isn't calculated. Correlations that make electrons heavier are left out."], "values": {"plasma_frequency_eV": 4.18, "rms_fermi_velocity_1e5_m_per_s": 4.32, "resistivity_times_mean_free_path_1e-16_ohm_m2": 13.0, "lowest_plasma_frequency_eV": 3.39, "highest_plasma_frequency_eV": 5.13, "resistivity_times_mean_free_path_along_best_axis_1e-16_ohm_m2": 9.27, "resistivity_times_mean_free_path_along_worst_axis_1e-16_ohm_m2": 18.1}, "structure": {"cell": {"a": 6.783, "b": 3.222, "c": 8.818, "beta": 94.43}, "sites": [["Sc", "2m", 0.2388, 0, 0.5594], ["Sc", "2m", 0.3277, 0, 0.1211], ["Cu", "2n", 0.4367, 0.5, 0.3659], ["Ga", "1b", 0, 0.5, 0], ["Ga", "2n", 0.062, 0.5, 0.3033], ["Ga", "2n", 0.3157, 0.5, 0.8374]], "relaxed_in": "r²SCAN", "starting_structure": "a calculated one from the Alexandria database"}, "ground_state": {"method": "r²SCAN", "program": "dft", "energy_above_hull_meV_per_atom": 121, "magnetic_order": "none"}, "notes_on_the_results": {"notes": ["The plasma frequency is 5.13 eV along b, 3.81 at 21° from a and 3.39 at 14° from [101], with a root mean square of 4.18. On their own k-mesh, these sums have 0.63 states per eV and atom at the Fermi level.", "The resistivity times λ is 9.27 × 10⁻¹⁶ Ω m² along b, 14.9 at 22° from a and 18.1 at 13° from [101], with a harmonic mean of 13.0."]}, "run_times": {"this_property": ["r²SCAN single point with band energies, 8 runs (11 atoms, 240 k-points): from 12 s (bands at 320 k-points) to 63 s (bands at 750 k-points) on 16 vCPUs, summing to 3.5 min.", "BoltzTraP2, band interpolation and Boltzmann transport, 4 runs (11 atoms): from 3 s (7 bands, 110 irreducible k-points) to 21 s (8 bands, 2,170 irreducible k-points) on 4 vCPUs (Intel Xeon), summing to 35 s.", "Together these used 58 vCPU-minutes."]}}